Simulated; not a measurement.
{"formula": "BeSiN2", "space_group": "Pna2_1", "property": "the elastic constants, and the bulk, shear and Young's moduli, in a hybrid", "method": {"name": "small strains in a hybrid, starting from the crystal as relaxed in HSEsol", "program": "dft", "run_in": "HSEsol", "as_run": ["The DFT code strained the relaxed crystal in HSEsol. Its stresses are corrected for a coarse k-mesh by runs of r²SCAN."], "in_general": "The crystal is strained slightly along each independent direction, in the hybrid that relaxed it and its own magnetic order. Each cell's atoms are relaxed on a coarse k-mesh, and r²SCAN's change of stress on a fine one corrects for that, except in a magnetic or correlated insulator, or where a strain nearly closes r²SCAN's gap. The moduli are Hill's means at 0 K. The DFT code relaxes the crystal and each strained cell's atoms, and gives the stresses. Our own scripts combine them and fit the constants."}, "notes": ["The DFT code strained the relaxed crystal in HSEsol. Its stresses are corrected for a coarse k-mesh by runs of r²SCAN."], "structure": {"cell": {"a": 4.945, "b": 5.708, "c": 4.642}, "sites": [["Be", "4a", 0.0829, 0.1252, 0], ["Si", "4a", 0.0856, 0.6251, -0.0006], ["N", "4a", 0.084, 0.1276, 0.379], ["N", "4a", 0.0795, 0.6225, 0.3747]], "relaxed_in": "HSEsol", "starting_structure": "a measured one from the Crystallography Open Database"}, "values": {"bulk_modulus_in_GPa": 245, "shear_modulus_in_GPa": 188, "Young's_modulus_in_GPa": 450}, "notes_on_the_results": {"notes": ["Elastic constants in GPa (atoms relaxed under strains of about 1%, x along a and y in the plane of a and b): C₁₁ = 537, C₁₂ = 134, C₁₃ = 88.5, C₂₂ = 499, C₂₃ = 86.5, C₃₃ = 553, C₄₄ = 168, C₅₅ = 160, C₆₆ = 195.", "A polycrystal, by Hill's mean: bulk modulus 245 GPa, shear modulus 188 GPa, Young's modulus 450 GPa, Poisson's ratio 0.19.", "Held at HSEsol's lattice and not its own, and with its atoms relaxed, r²SCAN gives a bulk modulus of 252 GPa and a shear modulus of 192 GPa."]}, "run_times": {"this_calculation": ["r²SCAN relaxation in a fixed cell for the elastic constants, 7 runs (16 atoms, 150 k-points): from 6 s to 19 s (both of those: 4 steps) on 16 vCPUs, summing to 84 s.", "HSEsol relaxation in a fixed cell for the elastic constants, 6 runs (16 atoms, 36 k-points, 3 steps): 46 to 59 s each on 16 vCPUs (AMD EPYC), summing to 5.2 min.", "r²SCAN single point for the elastic constants, 12 runs (16 atoms): from 6 s (36 k-points) to 14 s (150 k-points) on 4 vCPUs (AMD EPYC), summing to 1.9 min.", "Together these used 1.9 vCPU-hours."]}}